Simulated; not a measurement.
{"material": "amorphous SiO₂/largely crystalline HfO₂ with an oxide layer of 75% Sm and 25% Zr", "family": "dipole layers between amorphous silica and largely crystalline hafnia", "design": {"dopant": "Zr", "codopant": "Sm", "share": 75}, "added_cations_1e14_per_cm2": {"Sm": 5.44, "Zr": 1.81}, "method": "Learned potentials made this structure. NEP89 quenched the two films, and PET-MAD relaxed them, and then, with every mass set to 25 u, melted the middle of the stack at 5000 K, held it at 3200 K for 4.5 ps, cooled it to 1400 K in 9 ps and then to 100 K, and relaxed it. r²SCAN in our DFT code at 500 eV (PAW, Γ point, dipole correction) then relaxed it for up to 12 steps, towards 0.12 eV/Å. Atoms tagged 0 stayed where the potentials put them, and those tagged 2 moved as one body. The undoped stacks' and crystalline oxides' values were calculated beforehand in our DFT code, with the same PAW files. A threshold shift is the vacuum step of a blank, which is the same stack with a layer of HfO₂, less this stack's. The learned potential is poor for open 4f shells, so it melted Y in place of Sm, and only the DFT relaxation tells the two apart. There Sm is trivalent, with its 4f electrons held in the core, so their levels are left out of the gap.", "check_against_measurements": "This method missed its check: for six elements, differences between mean shifts were 0.32 V off, where 0.25 was allowed and predicting no change gives 0.44. That supports a large change's direction, and not its size. The other quantities are unchecked. No measured shift was compared for Sm. No measured shift was compared for Zr.", "limits": "There is no silicon channel, gate metal or fixed charge, and the layer was put at the interface by hand. The potentials have no explicit long-range electrostatics. PET-MAD's energies favour large dipoles more than r²SCAN's do, so it probably exaggerates differences between layers. The slab's free faces can set its gap. The melt's height is fixed by an assumed volume for each oxide, which the added thickness mostly repeats.", "note": "This is one small glass. Its step scatters from glass to glass by 0.6 to 1.2 V, depending on the layer, so only the mean of many is a prediction. A state's shares are as our DFT code divides it among the atoms, and another division would give other shares.", "caution": "Some of these results are doubtful; see the notes after them.", "zero_of_the_shifts": "The blank only adds HfO₂ to HfO₂, which should shift nothing, yet its vacuum step lies 0.26 ± 0.05 V from that of the stack with no layer, for an unknown cause. So the zero of these shifts is unsure by about that much, and those from the blank were mostly more negative than the measured ones.", "threshold_shift_of_all_cells_V": {"mean": -0.406, "standard_error": 0.067, "cells": 128, "mean_from_the_stack_with_no_layer": -0.142}, "r2SCAN": {"vacuum_step_hafnia_less_silica_eV": -0.792, "slab_gap_eV": 4.158, "highest_filled_state_shares": {"O": 0.96, "Si": 0.0, "Hf": 0.04, "Sm": 0.0, "Zr": 0.0}, "lowest_empty_state_shares": {"O": 0.39, "Si": 0.02, "Hf": 0.43, "Sm": 0.08, "Zr": 0.07}, "threshold_shift_V": -0.004, "largest_force_left_eV_per_angstrom": 0.273, "dopants": {"Sm": {"effective_coordination_number": 5.63, "oxygen_bond_angstrom": 2.342, "share_of_its_oxygens_on_Si": 0.45, "share_of_its_oxygens_on_Hf": 0.76}, "Zr": {"effective_coordination_number": 5.31, "oxygen_bond_angstrom": 2.115, "share_of_its_oxygens_on_Si": 0.27, "share_of_its_oxygens_on_Hf": 0.73}}, "Si_O_Si_bridges": 40, "oxygens_on_one_Si": 16, "O_O_bonds": 0}, "structure_from_the_learned_potentials": {"cell_angstrom": [10.5, 10.5, 29.0], "elements": "O Si O O Si O O O Si O O O Si Si O O Si O O Si Si Si O O O O O O O Si Si O O Si O Si Si O Si O O O O O O O Si O O Si O Si O Si O Si O O O Si O O O Si O O Si Si O O O O O O Hf O O Hf O Hf O Hf O O Hf O O O O O O Hf O O Hf Hf O O Hf O Hf O O O O O O Hf Hf Hf O Hf O Hf Hf O Hf O O O O Hf O O O Hf Hf O O Hf O O O Hf O O Hf O O O Hf O O O O Sm Zr Zr Sm O O O O O O O Sm Sm O Sm Sm O O O O", "tags": "111010011110011110000000011011011100110100001000111110100110100100001011222122221211212122112121111122112111112221121122112212211222121112221221111111111111111111111", "positions_angstrom": [[2.035, 6.563, 14.66], [10.475, 9.545, 11.627], [6.022, 6.201, 9.114], [5.727, 4.44, 7.325], [3.166, 7.398, 11.339], [9.86, 3.636, 5.925], [4.069, 10.345, 7.664], [8.008, 7.724, 10.616], [0.371, 0.624, 14.277], [6.841, 3.726, 9.636], [3.66, 6.063, 12.106], [3.89, 1.062, 5.321], [5.192, 7.603, 6.109], [6.985, 8.5, 13.95], [0.98, 4.692, 9.845], [3.318, 5.635, 8.949], [1.734, 5.957, 9.238], [2.062, 2.992, 5.674], [9.553, 6.292, 6.083], [6.739, 4.906, 8.482], [4.602, 10.347, 6.118], [10.162, 10.208, 6.551], [0.714, 2.523, 7.861], [4.682, 3.587, 5.237], [3.867, 2.398, 7.58], [7.983, 7.402, 13.274], [5.073, 1.08, 13.227], [0.279, 1.008, 5.754], [8.72, 1.991, 9.256], [8.572, 8.697, 9.424], [3.622, 2.554, 5.96], [1.808, 7.135, 10.398], [7.323, 1.806, 14.053], [8.855, 7.098, 11.896], [6.201, 0.14, 6.286], [4.479, 6.776, 8.953], [1.012, 5.299, 14.668], [0.581, 1.832, 10.291], [4.22, 1.172, 8.606], [3.193, 1.118, 9.86], [7.399, 4.626, 5.349], [4.439, 8.884, 5.411], [8.222, 4.952, 7.796], [5.248, 6.187, 5.314], [5.796, 1.383, 9.121], [1.017, 6.368, 7.79], [5.783, 4.693, 5.732], [9.318, 7.638, 8.419], [10.053, 5.723, 15.154], [1.973, 1.152, 10.918], [3.092, 8.56, 12.45], [6.673, 0.945, 12.813], [10.177, 10.41, 12.99], [8.778, 4.847, 6.249], [7.016, 9.857, 13.012], [7.301, 9.563, 6.788], [8.658, 9.953, 6.01], [2.207, 2.168, 12.144], [1.285, 4.475, 13.282], [10.303, 7.266, 7.174], [7.112, 1.571, 11.366], [10.142, 0.188, 8.105], [4.367, 7.405, 7.479], [7.122, 2.125, 9.794], [7.586, 9.566, 8.391], [0.325, 8.695, 6.52], [10.347, 1.604, 8.872], [0.586, 2.57, 6.246], [1.434, 10.137, 11.168], [6.732, 8.081, 6.386], [9.454, 9.761, 10.355], [4.267, 7.814, 10.164], [8.75, 9.466, 21.749], [5.251, 6.743, 21.948], [1.751, 8.218, 23.334], [10.462, 5.888, 20.138], [3.492, 1.822, 23.758], [10.497, 0.381, 22.228], [5.244, 4.214, 21.751], [10.497, 5.63, 22.234], [4.209, 3.661, 14.147], [5.253, 8.217, 23.338], [5.519, 0.127, 15.76], [1.713, 3.329, 18.348], [6.998, 0.379, 22.235], [7.626, 8.735, 15.476], [6.996, 1.819, 23.763], [10.279, 3.054, 19.866], [0.001, 9.513, 23.701], [1.748, 6.743, 21.946], [2.756, 8.292, 18.457], [8.621, 1.823, 19.568], [1.747, 1.494, 21.942], [8.358, 8.507, 18.002], [8.745, 2.966, 23.339], [2.318, 2.752, 14.126], [3.526, 6.279, 20.163], [7.162, 3.215, 19.268], [8.904, 7.335, 19.669], [0.08, 2.254, 14.191], [1.745, 2.965, 23.335], [7.004, 9.513, 23.711], [9.19, 3.524, 17.386], [7.038, 6.942, 20.269], [3.5, 7.073, 23.758], [10.373, 0.586, 20.016], [1.651, 0.575, 18.055], [7.202, 4.565, 17.574], [1.548, 1.749, 19.642], [5.378, 2.118, 15.114], [10.497, 1.818, 23.759], [3.498, 5.63, 22.233], [8.75, 6.744, 21.947], [5.376, 2.062, 19.688], [3.22, 4.0, 17.187], [8.747, 1.496, 21.945], [0.031, 4.51, 18.539], [3.164, 8.966, 15.918], [3.503, 9.516, 23.709], [0.002, 7.071, 23.762], [8.451, 0.783, 17.748], [1.72, 7.151, 19.735], [5.256, 9.464, 21.753], [5.248, 1.492, 21.949], [5.801, 5.725, 18.31], [8.752, 8.217, 23.335], [6.998, 5.629, 22.236], [3.719, 5.81, 16.44], [5.538, 0.86, 18.148], [3.498, 0.38, 22.232], [6.988, 4.262, 23.712], [1.754, 9.464, 21.748], [3.488, 1.076, 20.054], [5.245, 2.967, 23.337], [7.043, 0.765, 20.206], [0.111, 8.397, 19.566], [5.248, 7.129, 19.455], [8.739, 4.216, 21.754], [7.002, 7.069, 23.763], [1.745, 4.214, 21.752], [2.261, 7.346, 16.595], [10.49, 4.261, 23.708], [3.494, 4.264, 23.709], [9.209, 5.55, 11.791], [1.636, 4.099, 15.658], [8.839, 2.157, 15.729], [6.812, 9.902, 17.297], [8.858, 7.074, 16.19], [3.652, 10.275, 17.642], [1.542, 5.925, 18.093], [10.096, 0.246, 15.651], [2.014, 0.627, 14.328], [10.233, 8.003, 12.049], [3.54, 2.236, 16.086], [6.677, 3.072, 16.278], [7.397, 5.801, 16.0], [4.236, 5.966, 14.094], [3.911, 9.68, 13.988], [8.91, 5.953, 18.132], [0.102, 3.969, 11.52], [10.351, 9.832, 17.811], [0.297, 7.975, 16.62], [5.48, 8.734, 18.216], [5.468, 7.94, 14.078], [4.455, 3.412, 18.58]]}, "structure_after_r2SCAN": {"cell_angstrom": [10.5, 10.5, 29.0], "elements": "O Si O O Si O O O Si O O O Si Si O O Si O O Si Si Si O O O O O O O Si Si O O Si O Si Si O Si O O O O O O O Si O O Si O Si O Si O Si O O O Si O O O Si O O Si Si O O O O O O Hf O O Hf O Hf O Hf O O Hf O O O O O O Hf O O Hf Hf O O Hf O Hf O O O O O O Hf Hf Hf O Hf O Hf Hf O Hf O O O O Hf O O O Hf Hf O O Hf O O O Hf O O Hf O O O Hf O O O O Sm Zr Zr Sm O O O O O O O Sm Sm O Sm Sm O O O O", "tags": "111010011110011110000000011011011100110100001000111110100110100100001011222122221211212122112121111122112111112221121122112212211222121112221221111111111111111111111", "positions_angstrom": [[1.485, 6.749, 14.42], [10.492, 9.54, 11.604], [6.021, 6.203, 9.12], [5.727, 4.44, 7.325], [3.092, 7.225, 11.244], [9.86, 3.636, 5.925], [4.069, 10.345, 7.664], [7.943, 7.862, 10.638], [0.072, 0.918, 14.014], [6.851, 3.755, 9.63], [3.655, 5.86, 11.876], [3.89, 1.062, 5.321], [5.192, 7.603, 6.109], [6.858, 8.833, 13.822], [0.866, 4.649, 9.797], [3.305, 5.625, 8.944], [1.697, 5.882, 9.212], [2.062, 2.992, 5.674], [9.553, 6.292, 6.083], [6.739, 4.906, 8.482], [4.602, 10.347, 6.118], [10.162, 10.208, 6.551], [0.714, 2.523, 7.861], [4.682, 3.587, 5.237], [3.867, 2.398, 7.58], [7.958, 7.676, 13.338], [4.989, 1.343, 12.934], [0.279, 1.008, 5.754], [8.741, 2.051, 9.199], [8.591, 8.718, 9.406], [3.622, 2.554, 5.96], [1.719, 7.085, 10.339], [7.132, 2.121, 13.895], [8.758, 7.234, 11.931], [6.201, 0.14, 6.286], [4.479, 6.776, 8.953], [0.65, 5.384, 14.407], [0.569, 1.74, 10.292], [4.22, 1.172, 8.606], [3.184, 1.044, 9.825], [7.399, 4.626, 5.349], [4.439, 8.884, 5.411], [8.222, 4.952, 7.796], [5.248, 6.187, 5.314], [5.801, 1.404, 9.097], [1.017, 6.368, 7.79], [5.783, 4.693, 5.732], [9.318, 7.638, 8.419], [9.618, 5.577, 14.898], [1.987, 1.151, 10.892], [2.958, 8.192, 12.529], [6.593, 1.186, 12.681], [10.01, 10.445, 12.854], [8.778, 4.847, 6.249], [7.03, 10.135, 12.869], [7.301, 9.563, 6.788], [8.658, 9.953, 6.01], [2.348, 2.183, 12.04], [1.093, 4.628, 13.024], [10.303, 7.266, 7.174], [7.212, 1.718, 11.28], [10.142, 0.188, 8.105], [4.367, 7.405, 7.479], [7.134, 2.162, 9.72], [7.586, 9.566, 8.391], [0.325, 8.695, 6.52], [10.347, 1.604, 8.872], [0.586, 2.57, 6.246], [1.526, 10.132, 11.322], [6.732, 8.081, 6.386], [9.568, 9.738, 10.274], [4.191, 7.821, 10.146], [8.395, 10.013, 21.412], [4.896, 7.291, 21.611], [1.396, 8.765, 22.996], [10.103, 6.338, 19.82], [3.138, 2.369, 23.42], [10.142, 0.928, 21.89], [4.889, 4.761, 21.414], [10.142, 6.177, 21.897], [3.976, 3.919, 14.08], [4.898, 8.764, 23.001], [5.198, 0.383, 15.446], [1.54, 3.922, 18.196], [6.644, 0.927, 21.898], [7.354, 9.033, 15.373], [6.641, 2.366, 23.426], [10.03, 3.54, 19.654], [-0.354, 10.06, 23.364], [1.394, 7.29, 21.609], [1.984, 8.914, 17.979], [8.328, 2.374, 19.181], [1.392, 2.041, 21.604], [7.865, 9.018, 17.962], [8.39, 3.513, 23.001], [2.156, 2.958, 13.905], [3.155, 6.895, 19.787], [6.804, 3.745, 19.115], [8.485, 7.722, 19.348], [-0.191, 2.483, 13.568], [1.39, 3.512, 22.998], [6.649, 10.06, 23.374], [8.78, 3.825, 17.428], [6.684, 7.03, 19.908], [3.145, 7.62, 23.42], [10.016, 1.084, 19.683], [1.255, 1.198, 17.684], [6.605, 4.952, 17.402], [1.205, 2.245, 19.336], [5.183, 2.399, 14.907], [10.142, 2.366, 23.422], [3.143, 6.177, 21.895], [8.394, 7.291, 21.61], [5.088, 2.509, 19.331], [2.94, 4.271, 16.825], [8.392, 2.043, 21.608], [-0.299, 4.969, 18.306], [2.922, 9.102, 15.492], [3.148, 10.063, 23.372], [-0.353, 7.618, 23.425], [8.097, 1.225, 17.438], [1.298, 7.677, 19.386], [4.901, 10.011, 21.415], [4.894, 2.039, 21.612], [5.352, 6.414, 17.809], [8.396, 8.764, 22.998], [6.643, 6.176, 21.899], [3.205, 6.099, 16.164], [5.206, 1.374, 17.744], [3.143, 0.927, 21.894], [6.633, 4.809, 23.375], [1.4, 10.012, 21.411], [3.167, 1.67, 19.705], [4.89, 3.515, 23.0], [6.706, 1.279, 19.833], [-0.345, 8.827, 19.384], [4.929, 7.627, 19.183], [8.384, 4.763, 21.417], [6.647, 7.617, 23.426], [1.39, 4.762, 21.415], [1.747, 7.687, 16.233], [10.135, 4.809, 23.371], [3.138, 4.812, 23.372], [8.94, 5.662, 11.844], [1.25, 4.192, 15.42], [8.675, 2.803, 15.445], [6.489, 10.338, 17.109], [8.496, 7.196, 15.747], [3.263, 10.74, 17.143], [1.069, 6.451, 17.782], [9.759, 0.764, 15.389], [1.7, 0.886, 14.23], [10.209, 8.008, 12.039], [3.256, 2.403, 15.831], [6.42, 3.436, 16.02], [6.956, 6.032, 15.678], [4.005, 6.39, 13.936], [3.65, 9.954, 13.594], [8.524, 6.354, 17.764], [-0.302, 3.932, 11.426], [10.014, 10.225, 17.549], [-0.222, 8.281, 16.168], [5.006, 9.29, 18.064], [5.355, 8.299, 13.747], [4.496, 3.951, 17.992]]}, "notes_on_the_results": {"known_limit": "Where our DFT code holds a lanthanide's 4f shell in the core, it uses pslibrary's PAW files with an added f projector. That projector was set by agreement with VASP, so a repeat in VASP isn't wholly independent. "}, "run_times": ["melt and quench of 2 cells with the learned potential PET-MAD, 64 runs (165 atoms): 2,221 to 6,675 s each on 4 vCPUs (AMD EPYC, Intel Xeon).", "r²SCAN relaxation in our DFT code, 128 runs (165 atoms): 161 to 1,222 s each on 16 vCPUs (AMD EPYC, Intel Xeon).", "HSE06 single point in our DFT code, 4 runs (165 atoms): 526 to 1,057 s each on 16 vCPUs (AMD EPYC, Intel Xeon)."]}